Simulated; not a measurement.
{"formula": "Er2Ge2O7", "space_group": "P4_12_12", "property": "point defect", "of": {"defect": "Mg on Er's site"}, "method": {"name": "r²SCAN supercell at one k-point, searched from several starting structures in PBEsol, corrected for its size, and set against HSE06's band edges", "program": "VASP 6.6.1, with our DFT code for the band edges and the permittivity, and pydefect 0.10.1 for the correction", "known_error": "Twenty-four acceptors' levels were 0.26 eV from measured ones on average, and mostly too deep, and localised holes were up to 0.8 eV too deep; formation energies were 0.5 eV off for Schottky and Frenkel pairs, nearly all in halides, and a like calculation of neutral oxygen vacancies was 0.8 eV off."}, "notes": ["Charges from +3 to −1 were calculated, in a supercell of 88 atoms whose images lie 9.6 Å apart. There, at one mean-value k-point, away from Γ, VASP relaxed 15 defect structures with PBEsol, and then, with r²SCAN, the best at each charge that the defect held. A relaxation stops, often at its first step in the second functional, once it is predicted to gain under 4 meV more in the first or 8 meV in the second, and that gain is counted. One that runs out of steps may have up to 50 meV left. The size correction (after Kumagai and Oba) uses a static permittivity of 10.1 to 11.7 by axis.", "Aligned by the mean electrostatic potential, HSE06's valence-band top lies 0.79 eV below r²SCAN's, and its conduction-band bottom 0.34 eV above r²SCAN's, whose gap is 4.65 eV with the supercell's settings. The 4f electrons of Er are held in the core, so any band edge, level or trapping that they would bring is left out. Unless it is said below, a deep level stays put while those edges move, so its depth changes by that edge's shift.", "This Mg has no valence electron left to give once the defect's charge is −1, so at +1 the further holes are on the host's atoms. Only the nearest neighbours are listed, so longer bonds may be left out. HSE06 often makes so wide a gap too narrow, by a few tenths of an eV or, in the widest, by over 2 eV, so levels may lie further from one edge or both than is given, and one just inside the true gap may be missed. The edges' error also passes into the formation energies of charged states, and of those with a shallow or localised carrier.", "The remaining notes are on the crystal's structure and ground state.", "A real form can lie above another if it is made at high pressure or temperature. DFT can also misrank two forms, as r²SCAN puts rutile above anatase, and hcp Co above bcc.", "Er is calculated as trivalent, with its 4f electrons held in the core, so their moment and levels are left out. Its PAW file is pslibrary's, regenerated with an added f projector that was set by agreement with VASP.", "The gap in r²SCAN is usually too narrow, but the 4f levels that are left out, above all Pr's and Tb's, can really lie inside a wide gap, and make the real one narrower still."], "caution": "Some of these results are doubtful; see the notes after them.", "values": {"host_band_gap_eV": 5.77, "stable_charges": [1, 0, -1], "transition_levels": [{"charges": "+1/0", "above_valence_band_eV": null, "below_conduction_band_eV": null}, {"charges": "0/-1", "above_valence_band_eV": 1.66, "below_conduction_band_eV": 4.11, "kind": "hole localised at the defect"}], "formation_energy_with_fermi_level_at_valence_band_top_eV": {"+1": 1.42, "0": 1.99, "-1": 3.66}, "formation_energy_with_fermi_level_in_mid_gap_eV": 0.77, "growth_for_these_energies": {"favours_the_defect": "most", "chemical_potentials_from_elements_at_0_K_eV": {"Mg": -5.2, "Er": -8.77}, "in_equilibrium_with": ["O₂ gas at 1000 K and 1 bar", "solid MgGeO₃ from the Materials Project"]}, "unpaired_electrons_outside_4f_shells": {"+1": 0, "0": 1, "-1": 0}, "capture_of_a_carrier": {"charge_before": 0, "captures": "electron", "zero_phonon_line_eV": 4.11, "relaxation_energy_eV": 1.28, "mean_phonon_energy_meV": 59, "huang_rhys_factor": 21.9, "classical_barrier_to_nonradiative_capture_eV": 1.56, "emission_peak_if_radiative_eV": 2.83, "emission_width_at_300_K_eV": 0.72}}, "structure": {"cell": {"a": 6.754, "c": 12.304}, "sites": [["Er", "8b", 0.1265, 0.3546, 0.1145], ["Ge", "8b", 0.1005, 0.151, 0.6315], ["O", "4a", 0.8041, 0.8041, 0], ["O", "8b", 0.0342, 0.0778, 0.872], ["O", "8b", 0.0645, 0.6623, 0.179], ["O", "8b", 0.1432, 0.3192, 0.2942]], "relaxed_in": "r²SCAN", "starting_structure": "a measured one from the Crystallography Open Database"}, "ground_state": {"method": "r²SCAN", "program": "our DFT code", "energy_above_hull_meV_per_atom": 16, "magnetic_order_without_4f_moments": "none"}, "notes_on_the_results": {"notes": ["The level (+1/0) isn't settled, since if the localised hole comes out too deep, it comes out too near the valence band. The crossing (+1/−1) doesn't depend on that, and lies 1.12 eV above the valence-band top. At the level (0/−1) the hole is localised on a single O (one with 1 Er, 1 Ge and 1 Mg neighbours). Its energy is taken from the orbital that it empties, in the distorted cell with that orbital filled, since r²SCAN would spread it out, and moves with the valence-band top from r²SCAN to HSE06.", "At a charge of −1, it has 6 O at 2.08 to 2.39 Å, where Er had 7 O at 2.20 to 2.52 Å (of which 1 O is now 3.05 Å away). At a charge of +1, it has 6 O at 2.02 to 2.39 Å, where Er had 7 O at 2.20 to 2.52 Å (of which 1 O is now 3.03 Å away), and lies 0.4 Å off the site, and one O atom has moved 1.0 Å off its site, and two O have formed a bond of 1.51 Å. At a charge of 0 the defect has the localised hole. 78% of its orbital is on one O. The O's bond to Ge, of 1.77 Å, lengthens by 0.08 Å, its bond to Mg, of 2.14 Å, lengthens by 0.15 Å, and its bond to Er, of 2.34 Å, lengthens by 0.26 Å. The O moves 0.19 Å relative to those neighbours.", "At a charge of 0 the defect can capture an electron from the conduction-band bottom, which frees 4.11 eV. The atoms then move, by 2.8 amu^½ Å in mass-weighted distance, and give 1.28 eV to phonons, so the emission peaks at 2.83 eV. Of that relaxation, 0.35 eV is the correction for the cell's size, mostly for the ions' polarisation beyond it. The motion and its forces are only those within the cell. By the forces that set off that motion, the phonons' mean energy is 59 meV, and so the Huang–Rhys factor is 22. That makes the band 0.65 eV wide at half its height in the cold, and 0.72 eV at 300 K. The two states' parabolas cross 1.6 eV up, which is the classical barrier to capture without light. Any error in HSE06's gap passes into these energies. Stiff modes rule the phonons' mean energy, so the Huang–Rhys factor is a lower bound. The electron is taken from its band's edge, though by this method it first traps itself in this crystal, by perhaps 0.24 eV, which would lower the zero-phonon line by as much. In our tests in GaN, this method's emission peaks were 0.15 to 0.9 eV too low.", "By this method a hole also traps itself in the perfect crystal, by 0.91 eV, so no more than the rest of its depth binds it to the defect.", "These numbers aren't settled, and are only for information. Counted from the valence-band top, the runs put the level (+1/0) at 0.57 eV.", "O₂ is taken as no richer than at 1000 K and 1 bar, and all else is at 0 K. With the Fermi level less than 2.12 eV below the conduction-band bottom its energy is below zero, so it would form until it had pushed the Fermi level back.", "The remaining notes are on the crystal's structure and ground state.", "The crystal lies 16 meV per atom above another structure of this formula, one built by analogy with a form of Ho₂Ge₂O₇, in space group Fd-3m."]}, "run_times": {"this_property": ["Our DFT code, r²SCAN single point (44 atoms, 16 k-points): 27 s on 4 vCPUs (Intel Xeon).", "Our DFT code, HSE06 single point (44 atoms, 8 k-points): 1.7 min on 16 vCPUs (Intel Xeon).", "Our DFT code, r²SCAN single point with band energies (44 atoms, 75 k-points, bands at 4 k-points): 20 s on 16 vCPUs (Intel Xeon).", "Our DFT code, r²SCAN DFPT Γ-point phonons, permittivity and Born charges with their ground state (44 atoms, 16 k-points, 72-point k-mesh for the field's response in a reduced basis): 38 min on 16 vCPUs (Intel Xeon).", "pydefect, finite-size charge corrections, 26 runs: 2 to 3 s each on 4 vCPUs (AMD EPYC), summing to 69 s.", "Its runs, timed or not, include those on the perfect crystal, and any on an element, but not those behind its hull of competing phases."]}}